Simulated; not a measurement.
{"formula": "Tl3AsO4", "space_group": "P6_3", "property": "piezoelectric response", "method": {"name": "r²SCAN, from the Berry phases and stresses of strained cells, the Born charges and the vibrations at Γ, at 0 K", "program": "dft", "known_error": "In our tests of r²SCAN on three crystals like wurtzite, d₃₃ was 2 to 20% from the measured one, and a soft crystal's coefficients, or those whose electrons' and atoms' parts largely cancel, can be much further off."}, "notes": ["The coefficients are the independent ones of one domain, in Voigt's notation, with x along a and y in the plane of a and b. e is for a held strain, and d for a free crystal. Both change sign in the inverted crystal.", "The values leave out spin–orbit coupling.", "The remaining notes are on the crystal's structure and ground state.", "The gap in r²SCAN is typically 20 to 30% too narrow, by our tests."], "values": {"largest_longitudinal_e_C_per_m2": 0.56, "largest_longitudinal_d_pC_per_N": 20.2, "largest_shear_d_pC_per_N": 18.4, "size_of_hydrostatic_d_pC_per_N": 12.9, "largest_longitudinal_g_mV_m_per_N": 126, "largest_thickness_coupling_k2_percent": 6.4, "largest_shear_thickness_coupling_k2_percent": 2.0, "largest_clamped_film_e31f_C_per_m2": 0.21, "largest_harvesting_figure_GPa": 0.41, "e_C_per_m2": {"e14": -0.02, "e15": 0.0, "e31": -0.12, "e33": -0.56}, "d_pC_per_N": {"d14": -1.5, "d15": -0.4, "d31": 3.7, "d33": -20.2}, "elastic_constants_GPa": {"C11": 16.2, "C12": 3.0, "C13": 9.5, "C33": 31.2, "C44": 13.5}}, "structure": {"cell": {"a": 8.737, "c": 5.206}, "sites": [["Tl", "6c", 0.089, 0.3623, 0], ["As", "2b", "1/3", "2/3", 0.4849], ["O", "2b", "1/3", "2/3", 0.1552], ["O", "6c", 0.1249, 0.5253, 0.5853]], "relaxed_in": "r²SCAN", "starting_structure": "a calculated one from the Materials Project"}, "ground_state": {"method": "r²SCAN", "program": "dft", "energy_above_hull_meV_per_atom": 0, "magnetic_order": "none"}, "notes_on_the_results": {"notes": ["The longitudinal e is largest in size along c, at −0.56 C/m². Of that, +0.56 comes from the electrons with the atoms held, and −1.12 from the atoms' shifts, to which the vibration at 97 cm⁻¹ (63% Tl, 24% O and 13% As, by kinetic energy) gives −0.57.", "A plate's most nearly longitudinal thickness vibration has a coupling k² of up to 6.4%, with the plate's normal along c. Along it, the static permittivity with the cell held is 16.9, and the stiffness against stretching is 31 GPa. A shear thickness vibration's k² is up to 2.0%, with the normal along any direction 36° from c. Its motion is along (x, y, z) = (0.86, 0.00, −0.51) if the normal lies between x and z, with an e of 0.14 C/m² in size and a stiffness at zero field of 7.7 GPa. The static permittivity along that normal is 14.4.", "In a film that its substrate holds in the plane, the transverse coefficient e₃₁,f, which is the charge on its faces for a stretch in the plane, is up to 0.21 C/m² in size, with the film's normal along any direction 58° from c. With that normal, e₃₁,f is −0.21 C/m² for a stretch along (x, y, z) = (−0.53, 0.06, 0.85) if the normal lies between x and z, against −0.02 for one across that. Of the −0.21, +0.32 comes from the electrons with the atoms held, and −0.53 from the atoms' shifts. The harvesting figure e₃₁,f²/ε is up to 0.41 GPa, with the normal along any direction 60° from c, where the film's relative permittivity is 11.7.", "In size, the largest longitudinal d is 20.2 pC/N, along c. The largest voltage coefficient g of a plate with electrodes on its faces, which is d over the free crystal's permittivity, both along its normal, is 126 mV m/N, along c. The largest shear coefficient of any cut is 18.4 pC/N in size, with the field along any direction 35° from c, and the shear in a plane that contains the field. The hydrostatic coefficient, which is the polarisation that an equal pressure on all sides gives, is 12.9 pC/N in size. For a field along the polar axis, in whichever sense gives the larger result, the least of the three principal strain coefficients is −3.7 pC/N."]}, "run_times": {"this_property": ["r²SCAN DFPT Γ-point phonons, permittivity and Born charges with their ground state (16 atoms, 45 k-points, further k-points of its own for the field's response): 57 s on 16 vCPUs (AMD EPYC).", "r²SCAN single point with Berry-phase polarisation, 5 runs (16 atoms, 45 k-points): 13 to 27 s each on 4 vCPUs (AMD EPYC), summing to 97 s.", "Together these used 22 vCPU-minutes."]}}